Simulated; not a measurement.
{"formula": "C12H28N6NiS2", "space_group": "P-1", "property": "effective masses", "method": {"name": "r²SCAN+rVV10 without spin–orbit coupling or phonons, as the bare bands' conductivity masses, averaged over each edge's carriers at 300 K", "program": "The DFT code and BoltzTraP2 26.3.1"}, "notes": ["A carrier's mass is the harmonic mean over directions.", "The distance to the next band is the least at one k-point, among the states within 0.1 eV of the edge.", "A density-of-states mass is that of one band with both spins which would hold as many carriers.", "The moments are held in their order, which a real crystal may have lost at 300 K. Another order, even of nearly the same energy, can halve or double a heavy mass.", "Values are capped at 50 mₑ. A heavier mass is only rough, and the interpolation's noise can make it far too light.", "Coordinates of k are in the reciprocal axes of the conventional cell.", "The remaining notes are on the crystal's structure and ground state.", "Without a U, the gap in r²SCAN+rVV10 of a compound with moments on an open d shell can be several times too narrow.", "r²SCAN+rVV10 can choose the wrong magnetic order, or give one to a crystal that really has none."], "caution": "Some of these results are doubtful; see the notes after them.", "structure": {"cell": {"a": 6.819, "b": 7.492, "c": 9.441, "alpha": 105.22, "beta": 105.84, "gamma": 105.49}, "sites": [["N", "2i", 0.0377, 0.7273, 0.973], ["N", "2i", 0.1807, 0.1117, 0.2762], ["N", "2i", 0.2752, 0.1113, 0.9614], ["H", "2i", -0.0106, 0.8569, 0.3012], ["H", "2i", 0.0717, 0.8477, 0.6513], ["H", "2i", 0.0458, 0.5196, 0.4063], ["H", "2i", 0.1315, 0.502, 0.8527], ["H", "2i", 0.1063, 0.3683, 0.0346], ["H", "2i", 0.1544, 0.744, 0.0747], ["H", "2i", 0.1941, 0.2984, 0.4907], ["H", "2i", 0.2516, 0.7399, 0.8519], ["H", "2i", 0.2346, 1.0095, 0.4674], ["H", "2i", 0.2505, 0.8587, 0.2962], ["H", "2i", 0.2371, 0.5073, 0.3177], ["H", "2i", 0.4403, 0.3382, 0.2713], ["H", "2i", 0.4797, 0.1121, 0.2569], ["H", "2i", 0.5046, 0.2728, 0.4431], ["Ni", "1a", 0, 0, 0], ["C", "2i", 0.0985, 0.6342, 0.842], ["C", "2i", 0.079, 0.4201, 0.3159], ["C", "2i", 0.0925, 0.2446, 0.3642], ["C", "2i", 0.1612, 0.9484, 0.3377], ["C", "2i", 0.3695, 0.1985, 0.8983], ["C", "2i", 0.4151, 0.2161, 0.3147], ["S", "2i", 0.509, 0.6846, 0.1948]], "relaxed_in": "r²SCAN+rVV10", "starting_structure": "a measured one from the Crystallography Open Database"}, "values": {"electron_mass_mₑ": 21, "electron_masses_by_direction_mₑ": {"at 2° from c": 7.8, "at 16° from the normal to the ac plane": "over 50", "at 20° from [1−10]": "over 50"}, "electron_density_of_states_mass_mₑ": 11, "effective_density_of_conduction_states_at_300_K_per_cm3": 9.6e+20, "conduction_bottom_at": "Γ", "distance_to_the_next_conduction_band_of_its_spin_eV": 0.44, "distance_to_the_conduction_bottom_of_the_other_spin_eV": 1.84, "hole_mass_mₑ": 4.5, "hole_masses_by_direction_mₑ": {"at 16° from [1−11]": 2.9, "at 19° from [1−1−1]": 4.3, "at 20° from the normal to the bc plane": 12}, "hole_density_of_states_mass_mₑ": 3.8, "effective_density_of_valence_states_at_300_K_per_cm3": 1.9e+20, "valence_top_at": "near k = (−0.37, 0.64, 0.01)", "distance_to_the_next_valence_band_of_its_spin_eV": 0.24, "distance_to_the_valence_top_of_the_other_spin_eV": 0.44}, "ground_state": {"method": "r²SCAN+rVV10", "program": "dft", "energy_above_hull_meV_per_atom": 129, "magnetic_order": "ferromagnetic", "kind_of_order_is_decided_in_this_method": false}, "notes_on_the_results": {"notes": ["Electrons, whose edge lies at Γ: 7.75 mₑ at 2° from c, 120 at 16° from the normal to the ac plane and 240 at 20° from [1−10], with a harmonic mean of 21.2. Their density-of-states mass, that of one band with both spins which would hold as many carriers as all their valleys do, is 11.4 mₑ. At the edge's own wavevector, the next band of its spin lies 0.55 eV higher. Among the states within 0.1 eV of the edge, that vertical distance falls to about 0.44 eV. The other spin's edge lies about 1.84 eV higher.", "The gap of these bands, 2.46 eV, is well under HSE06's, 4.58, but HSE06 can overstate the gaps of such compounds, so either may be the nearer.", "The remaining notes are on the crystal's structure and ground state.", "The crystal's relaxation moved far from the starting structure.", "Its volume ends 11% smaller and its cell's b ends 9% shorter than in the measured structure from which it began. The calculation leaves out thermal and zero-point expansion.", "The magnetic order is undecided, since the lowest states are too close to rank with confidence.", "The gap depends on the order: in r²SCAN+rVV10 and on the same k-points, another state, with opposed spins and no net moment, has a gap that is 0.08 eV wider."], "on_the_method": {"known_error": "We have no test on magnets or on crystals of molecules or on bands as narrow as its electrons' and holes', whose masses depend strongly on the functional, and whose real carriers often hop as small polarons."}}, "run_times": {"this_property": ["r²SCAN+rVV10 single point with band energies, 5 runs (49 atoms, 96 k-points, spin-polarised): from 26 s (bands at 2 k-points) to 60 s (bands at 320 k-points) on 16 vCPUs (AMD EPYC), summing to 3.7 min.", "BoltzTraP2, band interpolation and Boltzmann transport (49 atoms, 4 bands, 323 irreducible k-points): 2 s on 4 vCPUs (Intel Xeon).", "Together these used 60 vCPU-minutes."]}}